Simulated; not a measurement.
{"formula": "CaYAgSe3", "space_group": "P2_1/m", "property": "Bader charges", "method": {"name": "r²SCAN, with Bader's analysis of the density", "program": "our DFT code", "known_error": "In our tests on over 100 crystals, our DFT code's and VASP's mean charges of an element differed by 0.01 e in the median, and by about 0.3 e at most, in perchlorates, where our DFT code's match a calculation with all the electrons."}, "notes": ["Sites are numbered by element in the order of the structure's list, and are given only where an element's atoms differ by 0.05 e or more.", "A Bader charge is not an oxidation state: in a salt it's usually smaller, and in an alloy it also counts how the atoms share the space.", "Our own script averages the atoms' charges, and gives any maximum of the density on a bond between two like atoms of a non-metal or metalloid to those atoms.", "The remaining notes are on the crystal's structure and ground state.", "r²SCAN puts Cu's and Ag's filled d levels too high, so such a compound's gap is typically 0.6 to 1.1 eV too narrow, and can close."], "caution": "The crystal's structure or ground state is in some doubt; see the notes after the results.", "structure": {"cell": {"a": 8.201, "b": 4.078, "c": 9.202, "beta": 103.26}, "sites": [["Ag", "2e", 0.0927, 0.25, 0.0823], ["Ca", "2e", 0.1974, 0.25, 0.7452], ["Y", "2e", 0.6759, 0.25, 0.6703], ["Se", "2e", 0.0877, 0.25, 0.3667], ["Se", "2e", 0.5743, 0.25, 0.3467], ["Se", "2e", 0.7312, 0.25, 0.9915]], "relaxed_in": "r²SCAN", "starting_structure": "a calculated one from the Open Quantum Materials Database"}, "values": {"mean_charges_e": {"Ag": 0.11, "Ca": 1.54, "Y": 1.96, "Se": -1.2}, "charges_of_unlike_sites_e": {"Se1": -1.24, "Se2": -1.39, "Se3": -0.97}, "mean_basin_volumes_Å3": {"Ag": 19.3, "Ca": 14.7, "Y": 15.0, "Se": 33.6}}, "ground_state": {"method": "r²SCAN", "program": "our DFT code", "energy_above_hull_meV_per_atom": 39, "magnetic_order": "none"}, "notes_on_the_results": {"notes": ["The remaining notes are on the crystal's structure and ground state.", "The crystal's relaxation moved far from the starting structure."]}, "run_times": {"this_property": ["Our DFT code, r²SCAN single point with Bader charges (12 atoms, 144 k-points): 32 s on 4 vCPUs (AMD EPYC)."]}}